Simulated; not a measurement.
{"material": "amorphous P₀.₇Si₀.₃O₂.₃₅ on 4H-SiC", "family": "amorphous insulators on GaN and silicon carbide", "design": {"channel": "4H-SiC", "host": "P", "guest": "Si", "share": 0.3, "nitrogen": 0}, "what": "one periodic stack of amorphous P₀.₇Si₀.₃O₂.₃₅ and 4H-SiC(0001), with two interfaces", "formula": "C120H24O85P22Si129", "method": "Quenched from the melt with the learned potential PET-MAD, and partly relaxed in r²SCAN with the channel's inner planes held. The barriers use this stack's line-up, HSE06 edges for the channel, and dielectric-dependent PBE0 edges for the vibrating glass. The channel is two mirrored halves, whose backs are capped with hydrogen and face each other across a gap.", "check_against_measurements": {"summary": "Barriers for holes were compared with 18 photoemission values from three groups, mostly of simple oxides on GaN. A change of insulator within one group's values was 0.63 eV off, against 1.03 eV for predicting no change, but among the metal oxides alone it was hardly better than predicting no change. Barriers for electrons failed the same check (1.6 eV off, no better than no change), and oxynitrides, the interface's own dipole and the other properties are unchecked.", "properties": {"barrier for holes": {"bar": "missed, with an error in a change of 0.63 eV, where 0.5 was allowed and predicting no change gives 1.03", "least_change_taken_as_resolved": "0.65 eV"}}, "failed": {"barrier for electrons": "an error in a change of 1.63 eV, against a bar of 0.50 and 1.60 for predicting no change"}}, "known_limit": "Against 12 measured cases on GaN and SiC, ten of this method's conduction edges were within about 0.8 eV, as often high as low. MgO's was about 3 eV too low, and that of an oxide of Al and Ti 1.5 eV too high. So a change in the barrier for electrons between insulators was no better than predicting none.", "caveats": ["By our own rule, a cell is partly crystallised if its cations' strongest Bragg peak is over half a perfect crystal's. Glassy ones have 0.15 to 0.4 of it, and some lie between.", "The hybrid's gaps of these glasses can miss those of real films by about 2 eV either way. Silica's is 9.9 eV against a measured 8.9 (Afanas'ev and Stesmans, 2000), and MgO's barriers on GaN are 2.3 eV for holes and 0.1 for electrons, against a measured 1.2 and 2.8 (Supardan and colleagues, 2019)."], "quench_ps": 13.8, "partly_crystallised": false, "strongest_bragg_peak_of_the_cations": 0.278, "barriers_ev": {"electrons": 4.978, "holes": 1.602}, "r2scan_gap_at_one_k_point_ev": 0.049, "largest_force_left_ev_angstrom": 0.078, "structure_from_learned_potential": {"lattice_angstrom": [[9.228, 5.328, 0.0], [-9.228, 5.328, 0.0], [0.0, 0.0, 46.537]], "sites_fractional": [["Si", 0.0008, 0.5008, 0.5875], ["Si", 0.1692, 0.8372, 0.5871], ["Si", 0.9997, 0.9994, 0.5864], ["Si", 0.1613, 0.3239, 0.5875], ["Si", 0.3216, 0.6586, 0.5898], ["Si", 0.3323, 0.1623, 0.5893], ["Si", 0.5013, 0.5111, 0.5914], ["Si", 0.6692, 0.8339, 0.5879], ["Si", 0.4948, 0.997, 0.5892], ["Si", 0.6702, 0.3313, 0.5895], ["Si", 0.8355, 0.6682, 0.5885], ["Si", 0.8365, 0.1645, 0.5878], ["C", 0.1646, 0.6676, 0.5742], ["C", 0.3352, 0.0013, 0.5733], ["C", 0.1684, 0.1636, 0.5739], ["C", 0.3286, 0.495, 0.5762], ["C", 0.4954, 0.8279, 0.5771], ["C", 0.5012, 0.3367, 0.5785], ["C", 0.6685, 0.6668, 0.575], ["C", 0.8325, 0.9986, 0.5736], ["C", 0.6664, 0.1629, 0.5761], ["C", 0.8329, 0.4993, 0.5754], ["C", 0.0003, 0.8332, 0.5747], ["C", 0.9995, 0.3331, 0.5744], ["Si", 0.1666, 0.6669, 0.5343], ["Si", 0.3338, 0.0004, 0.5341], ["Si", 0.1675, 0.1662, 0.5341], ["Si", 0.3326, 0.4991, 0.5352], ["Si", 0.4985, 0.832, 0.5355], ["Si", 0.5002, 0.3344, 0.536], ["Si", 0.6668, 0.6662, 0.5348], ["Si", 0.8329, 0.9996, 0.534], ["Si", 0.6664, 0.1658, 0.5351], ["Si", 0.833, 0.4998, 0.5348], ["Si", 0.9999, 0.8333, 0.5343], ["Si", 1.0, 0.3334, 0.5343], ["C", 0.1667, 0.5, 0.5214], ["C", 0.3333, 0.8333, 0.5214], ["C", 0.1667, 1.0, 0.5214], ["C", 0.3333, 0.3333, 0.5214], ["C", 0.5, 0.6667, 0.5214], ["C", 0.5, 0.1667, 0.5214], ["C", 0.6667, 0.5, 0.5214], ["C", 0.8333, 0.8333, 0.5214], ["C", 0.6667, 1.0, 0.5214], ["C", 0.8333, 0.3333, 0.5214], ["C", 0.0, 0.6667, 0.5214], ["C", 0.0, 0.1667, 0.5214], ["Si", 0.1667, 0.5, 0.4807], ["Si", 0.3333, 0.8333, 0.4807], ["Si", 0.1667, 1.0, 0.4807], ["Si", 0.3333, 0.3333, 0.4807], ["Si", 0.5, 0.6667, 0.4807], ["Si", 0.5, 0.1667, 0.4807], ["Si", 0.6667, 0.5, 0.4807], ["Si", 0.8333, 0.8333, 0.4807], ["Si", 0.6667, 1.0, 0.4807], ["Si", 0.8333, 0.3333, 0.4807], ["Si", 0.0, 0.6667, 0.4807], ["Si", 0.0, 0.1667, 0.4807], ["C", 0.1667, 0.6667, 0.4671], ["C", 0.3333, 0.0, 0.4671], ["C", 0.1667, 0.1667, 0.4671], ["C", 0.3333, 0.5, 0.4671], ["C", 0.5, 0.8333, 0.4671], ["C", 0.5, 0.3333, 0.4671], ["C", 0.6667, 0.6667, 0.4671], ["C", 0.8333, 0.0, 0.4671], ["C", 0.6667, 0.1667, 0.4671], ["C", 0.8333, 0.5, 0.4671], ["C", 0.0, 0.8333, 0.4671], ["C", 0.0, 0.3333, 0.4671], ["Si", 0.1667, 0.6667, 0.4265], ["Si", 0.3333, 0.0, 0.4265], ["Si", 0.1667, 0.1667, 0.4265], ["Si", 0.3333, 0.5, 0.4265], ["Si", 0.5, 0.8333, 0.4265], ["Si", 0.5, 0.3333, 0.4265], ["Si", 0.6667, 0.6667, 0.4265], ["Si", 0.8333, 0.0, 0.4265], ["Si", 0.6667, 0.1667, 0.4265], ["Si", 0.8333, 0.5, 0.4265], ["Si", 0.0, 0.8333, 0.4265], ["Si", 0.0, 0.3333, 0.4265], ["C", 1.0, 0.5, 0.4131], ["C", 0.1667, 0.8333, 0.4131], ["C", 0.0, 0.0, 0.4131], ["C", 0.1667, 0.3333, 0.4131], ["C", 0.3333, 0.6667, 0.4131], ["C", 0.3333, 0.1667, 0.4131], ["C", 0.5, 0.5, 0.4131], ["C", 0.6667, 0.8333, 0.4131], ["C", 0.5, 1.0, 0.4131], ["C", 0.6667, 0.3333, 0.4131], ["C", 0.8333, 0.6667, 0.4131], ["C", 0.8333, 0.1667, 0.4131], ["Si", 1.0, 0.5, 0.3724], ["Si", 0.1667, 0.8333, 0.3724], ["Si", 0.0, 0.0, 0.3724], ["Si", 0.1667, 0.3333, 0.3724], ["Si", 0.3333, 0.6667, 0.3724], ["Si", 0.3333, 0.1667, 0.3724], ["Si", 0.5, 0.5, 0.3724], ["Si", 0.6667, 0.8333, 0.3724], ["Si", 0.5, 1.0, 0.3724], ["Si", 0.6667, 0.3333, 0.3724], ["Si", 0.8333, 0.6667, 0.3724], ["Si", 0.8333, 0.1667, 0.3724], ["C", 0.1667, 0.6667, 0.3589], ["C", 0.3333, 0.0, 0.3589], ["C", 0.1667, 0.1667, 0.3589], ["C", 0.3333, 0.5, 0.3589], ["C", 0.5, 0.8333, 0.3589], ["C", 0.5, 0.3333, 0.3589], ["C", 0.6667, 0.6667, 0.3589], ["C", 0.8333, 0.0, 0.3589], ["C", 0.6667, 0.1667, 0.3589], ["C", 0.8333, 0.5, 0.3589], ["C", 0.0, 0.8333, 0.3589], ["C", 0.0, 0.3333, 0.3589], ["H", 0.1667, 0.6667, 0.3359], ["H", 0.3333, 0.0, 0.3359], ["H", 0.1667, 0.1667, 0.3359], ["H", 0.3333, 0.5, 0.3359], ["H", 0.5, 0.8333, 0.3359], ["H", 0.5, 0.3333, 0.3359], ["H", 0.6667, 0.6667, 0.3359], ["H", 0.8333, 0.0, 0.3359], ["H", 0.6667, 0.1667, 0.3359], ["H", 0.8333, 0.5, 0.3359], ["H", 0.0, 0.8333, 0.3359], ["H", 0.0, 0.3333, 0.3359], ["Si", 0.9972, 0.5039, 0.9986], ["Si", 0.1729, 0.8381, 0.0021], ["Si", 0.9982, 0.996, 0.0004], ["Si", 0.1586, 0.3329, 0.9982], ["Si", 0.3349, 0.6678, 0.0001], ["Si", 0.3345, 0.1682, 0.0009], ["Si", 0.5011, 0.5079, 0.9982], ["Si", 0.6619, 0.8327, 0.0005], ["Si", 0.5008, 0.0036, 0.0015], ["Si", 0.6787, 0.3419, 0.9966], ["Si", 0.8416, 0.676, 0.9987], ["Si", 0.8373, 0.1672, 0.0001], ["C", 0.1678, 0.6676, 0.0125], ["C", 0.3366, 0.0047, 0.0154], ["C", 0.1655, 0.1682, 0.0119], ["C", 0.3304, 0.4979, 0.0124], ["C", 0.4985, 0.8361, 0.0142], ["C", 0.5048, 0.3386, 0.0099], ["C", 0.67, 0.6696, 0.0127], ["C", 0.8321, 0.9983, 0.0132], ["C", 0.6699, 0.1706, 0.0119], ["C", 0.8345, 0.5067, 0.013], ["C", 0.0052, 0.836, 0.0142], ["C", 0.9985, 0.3368, 0.0134], ["Si", 0.1666, 0.6662, 0.0539], ["Si", 0.3338, 0.0007, 0.0552], ["Si", 0.1663, 0.1672, 0.0537], ["Si", 0.3324, 0.4991, 0.0536], ["Si", 0.4996, 0.8338, 0.0546], ["Si", 0.5017, 0.3351, 0.053], ["Si", 0.6675, 0.6668, 0.0537], ["Si", 0.8329, 0.9994, 0.0541], ["Si", 0.6676, 0.168, 0.0536], ["Si", 0.8331, 0.5012, 0.0536], ["Si", 0.0005, 0.8334, 0.0546], ["Si", 0.9999, 0.3343, 0.0539], ["C", 0.1667, 0.5, 0.0675], ["C", 0.3333, 0.8333, 0.0675], ["C", 0.1667, 1.0, 0.0675], ["C", 0.3333, 0.3333, 0.0675], ["C", 0.5, 0.6667, 0.0675], ["C", 0.5, 0.1667, 0.0675], ["C", 0.6667, 0.5, 0.0675], ["C", 0.8333, 0.8333, 0.0675], ["C", 0.6667, 1.0, 0.0675], ["C", 0.8333, 0.3333, 0.0675], ["C", 0.0, 0.6667, 0.0675], ["C", 0.0, 0.1667, 0.0675], ["Si", 0.1667, 0.5, 0.1082], ["Si", 0.3333, 0.8333, 0.1082], ["Si", 0.1667, 1.0, 0.1082], ["Si", 0.3333, 0.3333, 0.1082], ["Si", 0.5, 0.6667, 0.1082], ["Si", 0.5, 0.1667, 0.1082], ["Si", 0.6667, 0.5, 0.1082], ["Si", 0.8333, 0.8333, 0.1082], ["Si", 0.6667, 1.0, 0.1082], ["Si", 0.8333, 0.3333, 0.1082], ["Si", 0.0, 0.6667, 0.1082], ["Si", 0.0, 0.1667, 0.1082], ["C", 0.1667, 0.6667, 0.1218], ["C", 0.3333, 0.0, 0.1218], ["C", 0.1667, 0.1667, 0.1218], ["C", 0.3333, 0.5, 0.1218], ["C", 0.5, 0.8333, 0.1218], ["C", 0.5, 0.3333, 0.1218], ["C", 0.6667, 0.6667, 0.1218], ["C", 0.8333, 0.0, 0.1218], ["C", 0.6667, 0.1667, 0.1218], ["C", 0.8333, 0.5, 0.1218], ["C", 0.0, 0.8333, 0.1218], ["C", 0.0, 0.3333, 0.1218], ["Si", 0.1667, 0.6667, 0.1623], ["Si", 0.3333, 0.0, 0.1623], ["Si", 0.1667, 0.1667, 0.1623], ["Si", 0.3333, 0.5, 0.1623], ["Si", 0.5, 0.8333, 0.1623], ["Si", 0.5, 0.3333, 0.1623], ["Si", 0.6667, 0.6667, 0.1623], ["Si", 0.8333, 0.0, 0.1623], ["Si", 0.6667, 0.1667, 0.1623], ["Si", 0.8333, 0.5, 0.1623], ["Si", 0.0, 0.8333, 0.1623], ["Si", 0.0, 0.3333, 0.1623], ["C", 1.0, 0.5, 0.1757], ["C", 0.1667, 0.8333, 0.1757], ["C", 0.0, 0.0, 0.1757], ["C", 0.1667, 0.3333, 0.1757], ["C", 0.3333, 0.6667, 0.1757], ["C", 0.3333, 0.1667, 0.1757], ["C", 0.5, 0.5, 0.1757], ["C", 0.6667, 0.8333, 0.1757], ["C", 0.5, 1.0, 0.1757], ["C", 0.6667, 0.3333, 0.1757], ["C", 0.8333, 0.6667, 0.1757], ["C", 0.8333, 0.1667, 0.1757], ["Si", 1.0, 0.5, 0.2164], ["Si", 0.1667, 0.8333, 0.2164], ["Si", 0.0, 0.0, 0.2164], ["Si", 0.1667, 0.3333, 0.2164], ["Si", 0.3333, 0.6667, 0.2164], ["Si", 0.3333, 0.1667, 0.2164], ["Si", 0.5, 0.5, 0.2164], ["Si", 0.6667, 0.8333, 0.2164], ["Si", 0.5, 1.0, 0.2164], ["Si", 0.6667, 0.3333, 0.2164], ["Si", 0.8333, 0.6667, 0.2164], ["Si", 0.8333, 0.1667, 0.2164], ["C", 0.1667, 0.6667, 0.23], ["C", 0.3333, 0.0, 0.23], ["C", 0.1667, 0.1667, 0.23], ["C", 0.3333, 0.5, 0.23], ["C", 0.5, 0.8333, 0.23], ["C", 0.5, 0.3333, 0.23], ["C", 0.6667, 0.6667, 0.23], ["C", 0.8333, 0.0, 0.23], ["C", 0.6667, 0.1667, 0.23], ["C", 0.8333, 0.5, 0.23], ["C", 0.0, 0.8333, 0.23], ["C", 0.0, 0.3333, 0.23], ["H", 0.1667, 0.6667, 0.253], ["H", 0.3333, 0.0, 0.253], ["H", 0.1667, 0.1667, 0.253], ["H", 0.3333, 0.5, 0.253], ["H", 0.5, 0.8333, 0.253], ["H", 0.5, 0.3333, 0.253], ["H", 0.6667, 0.6667, 0.253], ["H", 0.8333, 0.0, 0.253], ["H", 0.6667, 0.1667, 0.253], ["H", 0.8333, 0.5, 0.253], ["H", 0.0, 0.8333, 0.253], ["H", 0.0, 0.3333, 0.253], ["O", 0.7078, 0.2936, 0.9119], ["O", 0.1882, 0.9298, 0.7229], ["P", 0.6474, 0.3734, 0.6504], ["Si", 0.1875, 0.9913, 0.9032], ["Si", 0.2612, 0.6773, 0.7282], ["O", 0.2113, 0.1438, 0.8944], ["O", 0.3322, 0.1379, 0.9653], ["O", 0.4925, 0.7527, 0.6618], ["O", 0.4866, 0.3362, 0.7713], ["O", 0.5925, 0.9315, 0.8325], ["O", 0.4915, 0.6885, 0.9188], ["O", 0.7042, 0.3754, 0.7225], ["O", 0.1946, 0.9142, 0.8748], ["O", 0.9085, 0.5545, 0.9156], ["O", 0.2054, 0.8634, 0.9664], ["Si", 0.2003, 0.7867, 0.8586], ["O", 0.8449, 0.6789, 0.623], ["O", 0.1318, 0.6838, 0.6637], ["P", 0.7059, 0.8864, 0.7549], ["O", 0.0244, 0.1057, 0.8015], ["O", 0.2543, 0.3544, 0.6898], ["O", 0.832, 0.1806, 0.8152], ["O", 0.7058, 0.5819, 0.7815], ["P", 0.4782, 0.3028, 0.8434], ["P", 0.5721, 0.2783, 0.7078], ["O", 0.3214, 0.1308, 0.6238], ["O", 0.4618, 0.3282, 0.6996], ["O", 0.4629, 0.5531, 0.7889], ["O", 0.0532, 0.8803, 0.9237], ["P", 0.5834, 0.717, 0.6448], ["P", 0.9963, 0.1486, 0.6369], ["O", 0.4448, 0.3473, 0.9134], ["O", 0.1525, 0.7964, 0.826], ["P", 0.1496, 0.4156, 0.6941], ["O", 0.8524, 0.1623, 0.9652], ["O", 0.6876, 0.1527, 0.8664], ["O", 0.9957, 0.0147, 0.6213], ["O", 0.987, 0.9741, 0.9655], ["P", 0.4965, 0.6789, 0.9496], ["O", 0.482, 0.1167, 0.7169], ["Si", 0.8538, 0.4148, 0.9385], ["O", 0.9902, 0.1296, 0.9228], ["P", 0.9768, 0.1713, 0.8245], ["O", 0.357, 0.6716, 0.965], ["O", 0.8737, 0.7079, 0.9635], ["O", 0.3773, 0.7231, 0.8112], ["P", 0.3406, 0.3439, 0.7194], ["O", 0.3202, 0.9852, 0.6723], ["Si", 0.4214, 0.6751, 0.7814], ["O", 0.0083, 0.5063, 0.6225], ["P", 0.985, 0.2322, 0.9424], ["O", 0.8652, 0.1587, 0.6224], ["O", 0.5113, 0.678, 0.852], ["Si", 0.7387, 0.0739, 0.8421], ["O", 0.1339, 0.2826, 0.6218], ["O", 0.5571, 0.4376, 0.8224], ["O", 0.7099, 0.751, 0.7426], ["O", 0.2549, 0.5772, 0.7021], ["P", 0.321, 0.3192, 0.895], ["O", 0.9409, 0.7676, 0.7442], ["O", 0.4773, 0.0068, 0.965], ["O", 0.9417, 0.778, 0.7983], ["O", 0.235, 0.392, 0.8965], ["P", 0.5471, 0.4666, 0.7888], ["O", 0.3761, 0.3368, 0.8608], ["P", 0.9161, 0.8458, 0.9425], ["O", 0.37, 0.8396, 0.7162], ["O", 0.6081, 0.2543, 0.6733], ["O", 0.0155, 0.3414, 0.7099], ["O", 0.1018, 0.6701, 0.7301], ["P", 0.1387, 0.578, 0.6452], ["O", 0.9499, 0.3393, 0.9271], ["O", 0.2916, 0.6323, 0.7588], ["O", 0.0969, 0.6347, 0.8755], ["P", 0.9333, 0.5785, 0.8825], ["O", 0.6876, 0.6812, 0.6617], ["O", 0.1268, 0.4423, 0.6599], ["O", 0.4139, 0.4905, 0.7317], ["O", 0.1839, 0.856, 0.6216], ["O", 0.1651, 0.8308, 0.7735], ["P", 0.7131, 0.2952, 0.8797], ["O", 0.9839, 0.5099, 0.9644], ["O", 0.7955, 0.8228, 0.9247], ["O", 0.6278, 0.8142, 0.9658], ["P", 0.8424, 0.683, 0.6586], ["O", 0.2435, 0.2036, 0.7326], ["P", 0.0957, 0.8002, 0.7431], ["O", 0.3614, 0.8089, 0.8588], ["O", 0.425, 0.1609, 0.8305], ["O", 0.2737, 0.6369, 0.6238], ["O", 0.5353, 0.4007, 0.6389], ["O", 0.9903, 0.1359, 0.6677], ["Si", 0.8199, 0.7491, 0.7713], ["O", 0.4955, 0.5905, 0.6219], ["O", 0.8761, 0.661, 0.8683], ["O", 0.7848, 0.5104, 0.6632], ["Si", 0.3415, 0.9676, 0.7066], ["O", 0.0044, 0.5742, 0.794], ["O", 0.5497, 0.8258, 0.768], ["Si", 0.3233, 0.9898, 0.6383], ["O", 0.7134, 0.3544, 0.962], ["O", 0.5013, 0.5426, 0.9634], ["P", 0.338, 0.0032, 0.9543], ["O", 0.7497, 0.0142, 0.7372], ["O", 0.3313, 0.004, 0.9219], ["P", 0.052, 0.7253, 0.8], ["O", 0.687, 0.8428, 0.6229], ["O", 0.7032, 0.3208, 0.6238], ["O", 0.6105, 0.3401, 0.8658], ["O", 0.803, 0.8915, 0.782], ["O", 0.1261, 0.3175, 0.963], ["O", 0.8819, 0.0611, 0.8506], ["P", 0.4641, 0.7737, 0.8406], ["O", 0.4683, 0.9951, 0.6238], ["O", 0.8673, 0.4151, 0.8696], ["O", 0.1037, 0.3109, 0.8336]]}, "structure_after_r2scan": {"lattice_angstrom": [[9.228, 5.328, 0.0], [-9.228, 5.328, 0.0], [0.0, 0.0, 46.537]], "sites_fractional": [["Si", 0.0017, 0.4996, 0.5884], ["Si", 0.168, 0.8353, 0.5876], ["Si", 0.9985, 0.9978, 0.5868], ["Si", 0.1613, 0.323, 0.5877], ["Si", 0.3225, 0.6593, 0.5894], ["Si", 0.3314, 0.1608, 0.5899], ["Si", 0.5009, 0.5104, 0.5907], ["Si", 0.6679, 0.8325, 0.5883], ["Si", 0.4948, 0.9959, 0.5895], ["Si", 0.6693, 0.3308, 0.5905], ["Si", 0.8341, 0.6659, 0.5882], ["Si", 0.8355, 0.1637, 0.5882], ["C", 0.164, 0.6665, 0.5745], ["C", 0.3344, 1.0, 0.5738], ["C", 0.168, 0.1625, 0.5743], ["C", 0.3283, 0.4949, 0.5763], ["C", 0.4958, 0.8279, 0.5771], ["C", 0.5006, 0.336, 0.5791], ["C", 0.6683, 0.6667, 0.5748], ["C", 0.8315, 0.9976, 0.5741], ["C", 0.6659, 0.1629, 0.5768], ["C", 0.8331, 0.4975, 0.576], ["C", 0.9995, 0.8319, 0.5751], ["C", 0.9992, 0.3323, 0.5748], ["Si", 0.1663, 0.6668, 0.5345], ["Si", 0.3335, 0.0001, 0.5344], ["Si", 0.1675, 0.1658, 0.5344], ["Si", 0.3323, 0.4988, 0.5352], ["Si", 0.4986, 0.8321, 0.5355], ["Si", 0.5001, 0.3341, 0.5362], ["Si", 0.6669, 0.6664, 0.5347], ["Si", 0.8326, 0.9993, 0.5342], ["Si", 0.6664, 0.1658, 0.5354], ["Si", 0.8332, 0.4993, 0.5351], ["Si", 1.0, 0.8332, 0.5346], ["Si", 0.9998, 0.3333, 0.5346], ["C", 0.1667, 0.5, 0.5214], ["C", 0.3333, 0.8333, 0.5214], ["C", 0.1667, 1.0, 0.5214], ["C", 0.3333, 0.3333, 0.5214], ["C", 0.5, 0.6667, 0.5214], ["C", 0.5, 0.1667, 0.5214], ["C", 0.6667, 0.5, 0.5214], ["C", 0.8333, 0.8333, 0.5214], ["C", 0.6667, 1.0, 0.5214], ["C", 0.8333, 0.3333, 0.5214], ["C", 0.0, 0.6667, 0.5214], ["C", 0.0, 0.1667, 0.5214], ["Si", 0.1667, 0.5, 0.4807], ["Si", 0.3333, 0.8333, 0.4807], ["Si", 0.1667, 1.0, 0.4807], ["Si", 0.3333, 0.3333, 0.4807], ["Si", 0.5, 0.6667, 0.4807], ["Si", 0.5, 0.1667, 0.4807], ["Si", 0.6667, 0.5, 0.4807], ["Si", 0.8333, 0.8333, 0.4807], ["Si", 0.6667, 1.0, 0.4807], ["Si", 0.8333, 0.3333, 0.4807], ["Si", 0.0, 0.6667, 0.4807], ["Si", 0.0, 0.1667, 0.4807], ["C", 0.1667, 0.6667, 0.4671], ["C", 0.3333, 0.0, 0.4671], ["C", 0.1667, 0.1667, 0.4671], ["C", 0.3333, 0.5, 0.4671], ["C", 0.5, 0.8333, 0.4671], ["C", 0.5, 0.3333, 0.4671], ["C", 0.6667, 0.6667, 0.4671], ["C", 0.8333, 0.0, 0.4671], ["C", 0.6667, 0.1667, 0.4671], ["C", 0.8333, 0.5, 0.4671], ["C", 0.0, 0.8333, 0.4671], ["C", 0.0, 0.3333, 0.4671], ["Si", 0.1667, 0.6667, 0.4265], ["Si", 0.3333, 0.0, 0.4265], ["Si", 0.1667, 0.1667, 0.4265], ["Si", 0.3333, 0.5, 0.4265], ["Si", 0.5, 0.8333, 0.4265], ["Si", 0.5, 0.3333, 0.4265], ["Si", 0.6667, 0.6667, 0.4265], ["Si", 0.8333, 0.0, 0.4265], ["Si", 0.6667, 0.1667, 0.4265], ["Si", 0.8333, 0.5, 0.4265], ["Si", 0.0, 0.8333, 0.4265], ["Si", 0.0, 0.3333, 0.4265], ["C", 1.0, 0.5, 0.4131], ["C", 0.1667, 0.8333, 0.4131], ["C", 0.0, 0.0, 0.4131], ["C", 0.1667, 0.3333, 0.4131], ["C", 0.3333, 0.6667, 0.4131], ["C", 0.3333, 0.1667, 0.4131], ["C", 0.5, 0.5, 0.4131], ["C", 0.6667, 0.8333, 0.4131], ["C", 0.5, 1.0, 0.4131], ["C", 0.6667, 0.3333, 0.4131], ["C", 0.8333, 0.6667, 0.4131], ["C", 0.8333, 0.1667, 0.4131], ["Si", 1.0, 0.5, 0.3724], ["Si", 0.1667, 0.8333, 0.3724], ["Si", 0.0, 0.0, 0.3724], ["Si", 0.1667, 0.3333, 0.3724], ["Si", 0.3333, 0.6667, 0.3724], ["Si", 0.3333, 0.1667, 0.3724], ["Si", 0.5, 0.5, 0.3724], ["Si", 0.6667, 0.8333, 0.3724], ["Si", 0.5, 1.0, 0.3724], ["Si", 0.6667, 0.3333, 0.3724], ["Si", 0.8333, 0.6667, 0.3724], ["Si", 0.8333, 0.1667, 0.3724], ["C", 0.1667, 0.6667, 0.3589], ["C", 0.3333, 0.0, 0.3589], ["C", 0.1667, 0.1667, 0.3589], ["C", 0.3333, 0.5, 0.3589], ["C", 0.5, 0.8333, 0.3589], ["C", 0.5, 0.3333, 0.3589], ["C", 0.6667, 0.6667, 0.3589], ["C", 0.8333, 0.0, 0.3589], ["C", 0.6667, 0.1667, 0.3589], ["C", 0.8333, 0.5, 0.3589], ["C", 0.0, 0.8333, 0.3589], ["C", 0.0, 0.3333, 0.3589], ["H", 0.1667, 0.6667, 0.3359], ["H", 0.3333, 0.0, 0.3359], ["H", 0.1667, 0.1667, 0.3359], ["H", 0.3333, 0.5, 0.3359], ["H", 0.5, 0.8333, 0.3359], ["H", 0.5, 0.3333, 0.3359], ["H", 0.6667, 0.6667, 0.3359], ["H", 0.8333, 0.0, 0.3359], ["H", 0.6667, 0.1667, 0.3359], ["H", 0.8333, 0.5, 0.3359], ["H", 0.0, 0.8333, 0.3359], ["H", 0.0, 0.3333, 0.3359], ["Si", 0.9968, 0.5028, 0.9993], ["Si", 0.1719, 0.8369, 0.0024], ["Si", 0.997, 0.9949, 0.0008], ["Si", 0.1583, 0.3322, 0.9988], ["Si", 0.3341, 0.667, 0.0006], ["Si", 0.3333, 0.1671, 0.0013], ["Si", 0.5007, 0.507, 0.9988], ["Si", 0.6613, 0.8324, 0.0008], ["Si", 0.5001, 0.0031, 0.0018], ["Si", 0.6781, 0.3413, 0.9974], ["Si", 0.8409, 0.6747, 0.9992], ["Si", 0.8369, 0.1671, 0.0006], ["C", 0.1674, 0.6671, 0.0129], ["C", 0.3358, 0.0039, 0.0158], ["C", 0.1648, 0.1673, 0.0123], ["C", 0.33, 0.4972, 0.0129], ["C", 0.498, 0.8359, 0.0145], ["C", 0.5038, 0.3377, 0.0103], ["C", 0.6697, 0.6692, 0.0131], ["C", 0.8314, 0.9979, 0.0136], ["C", 0.6692, 0.1696, 0.0123], ["C", 0.8342, 0.5062, 0.0136], ["C", 0.0047, 0.8353, 0.0146], ["C", 0.9984, 0.3362, 0.014], ["Si", 0.1665, 0.666, 0.054], ["Si", 0.3337, 0.0004, 0.0553], ["Si", 0.1661, 0.1668, 0.0537], ["Si", 0.3321, 0.4988, 0.0537], ["Si", 0.4996, 0.8339, 0.0546], ["Si", 0.5015, 0.3349, 0.0531], ["Si", 0.6676, 0.6668, 0.0537], ["Si", 0.8326, 0.9991, 0.0541], ["Si", 0.6674, 0.1676, 0.0537], ["Si", 0.8331, 0.5012, 0.0538], ["Si", 0.0005, 0.8332, 0.0546], ["Si", 0.9998, 0.3342, 0.054], ["C", 0.1667, 0.5, 0.0675], ["C", 0.3333, 0.8333, 0.0675], ["C", 0.1667, 1.0, 0.0675], ["C", 0.3333, 0.3333, 0.0675], ["C", 0.5, 0.6667, 0.0675], ["C", 0.5, 0.1667, 0.0675], ["C", 0.6667, 0.5, 0.0675], ["C", 0.8333, 0.8333, 0.0675], ["C", 0.6667, 1.0, 0.0675], ["C", 0.8333, 0.3333, 0.0675], ["C", 0.0, 0.6667, 0.0675], ["C", 0.0, 0.1667, 0.0675], ["Si", 0.1667, 0.5, 0.1082], ["Si", 0.3333, 0.8333, 0.1082], ["Si", 0.1667, 1.0, 0.1082], ["Si", 0.3333, 0.3333, 0.1082], ["Si", 0.5, 0.6667, 0.1082], ["Si", 0.5, 0.1667, 0.1082], ["Si", 0.6667, 0.5, 0.1082], ["Si", 0.8333, 0.8333, 0.1082], ["Si", 0.6667, 1.0, 0.1082], ["Si", 0.8333, 0.3333, 0.1082], ["Si", 0.0, 0.6667, 0.1082], ["Si", 0.0, 0.1667, 0.1082], ["C", 0.1667, 0.6667, 0.1218], ["C", 0.3333, 0.0, 0.1218], ["C", 0.1667, 0.1667, 0.1218], ["C", 0.3333, 0.5, 0.1218], ["C", 0.5, 0.8333, 0.1218], ["C", 0.5, 0.3333, 0.1218], ["C", 0.6667, 0.6667, 0.1218], ["C", 0.8333, 0.0, 0.1218], ["C", 0.6667, 0.1667, 0.1218], ["C", 0.8333, 0.5, 0.1218], ["C", 0.0, 0.8333, 0.1218], ["C", 0.0, 0.3333, 0.1218], ["Si", 0.1667, 0.6667, 0.1623], ["Si", 0.3333, 0.0, 0.1623], ["Si", 0.1667, 0.1667, 0.1623], ["Si", 0.3333, 0.5, 0.1623], ["Si", 0.5, 0.8333, 0.1623], ["Si", 0.5, 0.3333, 0.1623], ["Si", 0.6667, 0.6667, 0.1623], ["Si", 0.8333, 0.0, 0.1623], ["Si", 0.6667, 0.1667, 0.1623], ["Si", 0.8333, 0.5, 0.1623], ["Si", 0.0, 0.8333, 0.1623], ["Si", 0.0, 0.3333, 0.1623], ["C", 1.0, 0.5, 0.1757], ["C", 0.1667, 0.8333, 0.1757], ["C", 0.0, 0.0, 0.1757], ["C", 0.1667, 0.3333, 0.1757], ["C", 0.3333, 0.6667, 0.1757], ["C", 0.3333, 0.1667, 0.1757], ["C", 0.5, 0.5, 0.1757], ["C", 0.6667, 0.8333, 0.1757], ["C", 0.5, 1.0, 0.1757], ["C", 0.6667, 0.3333, 0.1757], ["C", 0.8333, 0.6667, 0.1757], ["C", 0.8333, 0.1667, 0.1757], ["Si", 1.0, 0.5, 0.2164], ["Si", 0.1667, 0.8333, 0.2164], ["Si", 0.0, 0.0, 0.2164], ["Si", 0.1667, 0.3333, 0.2164], ["Si", 0.3333, 0.6667, 0.2164], ["Si", 0.3333, 0.1667, 0.2164], ["Si", 0.5, 0.5, 0.2164], ["Si", 0.6667, 0.8333, 0.2164], ["Si", 0.5, 1.0, 0.2164], ["Si", 0.6667, 0.3333, 0.2164], ["Si", 0.8333, 0.6667, 0.2164], ["Si", 0.8333, 0.1667, 0.2164], ["C", 0.1667, 0.6667, 0.23], ["C", 0.3333, 0.0, 0.23], ["C", 0.1667, 0.1667, 0.23], ["C", 0.3333, 0.5, 0.23], ["C", 0.5, 0.8333, 0.23], ["C", 0.5, 0.3333, 0.23], ["C", 0.6667, 0.6667, 0.23], ["C", 0.8333, 0.0, 0.23], ["C", 0.6667, 0.1667, 0.23], ["C", 0.8333, 0.5, 0.23], ["C", 0.0, 0.8333, 0.23], ["C", 0.0, 0.3333, 0.23], ["H", 0.1667, 0.6667, 0.253], ["H", 0.3333, 0.0, 0.253], ["H", 0.1667, 0.1667, 0.253], ["H", 0.3333, 0.5, 0.253], ["H", 0.5, 0.8333, 0.253], ["H", 0.5, 0.3333, 0.253], ["H", 0.6667, 0.6667, 0.253], ["H", 0.8333, 0.0, 0.253], ["H", 0.6667, 0.1667, 0.253], ["H", 0.8333, 0.5, 0.253], ["H", 0.0, 0.8333, 0.253], ["H", 0.0, 0.3333, 0.253], ["O", 0.708, 0.2951, 0.9143], ["O", 0.1963, 0.9201, 0.7235], ["P", 0.6473, 0.371, 0.6532], ["Si", 0.1841, 0.9857, 0.9029], ["Si", 0.2686, 0.6677, 0.7289], ["O", 0.2051, 0.1376, 0.894], ["O", 0.3281, 0.134, 0.966], ["O", 0.4889, 0.7315, 0.6639], ["O", 0.4857, 0.324, 0.7773], ["O", 0.5834, 0.942, 0.8333], ["O", 0.4876, 0.6841, 0.9193], ["O", 0.6801, 0.3689, 0.727], ["O", 0.1941, 0.9044, 0.8757], ["O", 0.9106, 0.5561, 0.9168], ["O", 0.2057, 0.8615, 0.9668], ["Si", 0.2024, 0.7783, 0.8592], ["O", 0.8385, 0.6686, 0.6229], ["O", 0.1453, 0.6786, 0.666], ["P", 0.7188, 0.8803, 0.757], ["O", 0.0278, 0.127, 0.8065], ["O", 0.2381, 0.3279, 0.6934], ["O", 0.8331, 0.2, 0.8198], ["O", 0.7093, 0.5759, 0.7852], ["P", 0.4743, 0.3087, 0.8472], ["P", 0.5658, 0.2622, 0.7092], ["O", 0.3206, 0.1277, 0.6245], ["O", 0.4325, 0.2816, 0.7012], ["O", 0.4646, 0.547, 0.7911], ["O", 0.0531, 0.879, 0.9246], ["P", 0.5831, 0.7066, 0.6453], ["P", 0.9947, 0.147, 0.6369], ["O", 0.4242, 0.3354, 0.9181], ["O", 0.1621, 0.7931, 0.8266], ["P", 0.1448, 0.4052, 0.6941], ["O", 0.8532, 0.1629, 0.9658], ["O", 0.6748, 0.1528, 0.869], ["O", 0.9925, 0.0114, 0.622], ["O", 0.9824, 0.9689, 0.9662], ["P", 0.4947, 0.6768, 0.95], ["O", 0.4898, 0.0993, 0.718], ["Si", 0.8539, 0.4147, 0.9391], ["O", 0.9893, 0.125, 0.9244], ["P", 0.9723, 0.1833, 0.8297], ["O", 0.3562, 0.6706, 0.9656], ["O", 0.8728, 0.7056, 0.9641], ["O", 0.3804, 0.7166, 0.8133], ["P", 0.3278, 0.3172, 0.7207], ["O", 0.3257, 0.9806, 0.6725], ["Si", 0.4324, 0.6757, 0.7833], ["O", 0.0161, 0.5057, 0.6239], ["P", 0.9854, 0.2318, 0.9428], ["O", 0.8629, 0.1572, 0.6231], ["O", 0.5382, 0.7003, 0.8534], ["Si", 0.7294, 0.0802, 0.8439], ["O", 0.1323, 0.2805, 0.6222], ["O", 0.5577, 0.4407, 0.8265], ["O", 0.7118, 0.7385, 0.7454], ["O", 0.2609, 0.5573, 0.7053], ["P", 0.3094, 0.3117, 0.8972], ["O", 0.9479, 0.7568, 0.7455], ["O", 0.4761, 0.0075, 0.9655], ["O", 0.949, 0.7645, 0.7997], ["O", 0.2227, 0.3834, 0.9015], ["P", 0.5502, 0.4627, 0.7919], ["O", 0.3747, 0.3489, 0.8646], ["P", 0.9142, 0.8424, 0.9427], ["O", 0.3754, 0.827, 0.7159], ["O", 0.6202, 0.2536, 0.6765], ["O", 0.0049, 0.3409, 0.7079], ["O", 0.1089, 0.6588, 0.7318], ["P", 0.1499, 0.5778, 0.6456], ["O", 0.9504, 0.3387, 0.9278], ["O", 0.3083, 0.6351, 0.7599], ["O", 0.0944, 0.6278, 0.8764], ["P", 0.933, 0.5797, 0.8835], ["O", 0.6963, 0.6843, 0.6627], ["O", 0.1472, 0.4446, 0.6604], ["O", 0.4155, 0.4618, 0.7341], ["O", 0.1826, 0.851, 0.6225], ["O", 0.1731, 0.8243, 0.7741], ["P", 0.7069, 0.2976, 0.882], ["O", 0.9833, 0.5078, 0.9652], ["O", 0.7921, 0.8174, 0.9254], ["O", 0.6259, 0.8126, 0.9662], ["P", 0.8472, 0.6817, 0.6577], ["O", 0.231, 0.1908, 0.7386], ["P", 0.1032, 0.7907, 0.7436], ["O", 0.3614, 0.7963, 0.8614], ["O", 0.4155, 0.1619, 0.8366], ["O", 0.2824, 0.6387, 0.624], ["O", 0.5239, 0.389, 0.6469], ["O", 0.9921, 0.1369, 0.6677], ["Si", 0.8282, 0.7396, 0.7727], ["O", 0.5016, 0.5777, 0.6229], ["O", 0.8799, 0.668, 0.8706], ["O", 0.7881, 0.5096, 0.6647], ["Si", 0.3478, 0.955, 0.706], ["O", 0.0211, 0.5669, 0.7959], ["O", 0.57, 0.827, 0.7734], ["Si", 0.3236, 0.9864, 0.6382], ["O", 0.7151, 0.3561, 0.9633], ["O", 0.5006, 0.5423, 0.9642], ["P", 0.3363, 0.0019, 0.9544], ["O", 0.7563, 0.0044, 0.7388], ["O", 0.3295, 0.0037, 0.9222], ["P", 0.0635, 0.7177, 0.8003], ["O", 0.6796, 0.8359, 0.6237], ["O", 0.6963, 0.3217, 0.6254], ["O", 0.5999, 0.3432, 0.8713], ["O", 0.8245, 0.8905, 0.7827], ["O", 0.1251, 0.3165, 0.9638], ["O", 0.8684, 0.0628, 0.8537], ["P", 0.4712, 0.7781, 0.8417], ["O", 0.4688, 0.9923, 0.6243], ["O", 0.8591, 0.415, 0.871], ["O", 0.0959, 0.3151, 0.8429]]}, "definitions": "The barrier for holes is the channel's valence edge less the insulator's, and that for electrons is the insulator's conduction edge less the channel's. By our own rule, the glass's valence edge passes over one filled level for every 20 anions, which in oxides usually puts it 0.2 to 0.7 eV under the highest, and with nitrogen can put it further. Its conduction edge passes over up to as many empty levels that are spread over fewer than ten atoms.", "run_times": ["r²SCAN and HSE06 on the channel's crystal (8 atoms): 8 s on 16 vCPUs (Intel Xeon).", "melt, quench and vibrations of the glass with PET-MAD, 6 runs (114 atoms): 2,326 to 2,442 s each on 4 vCPUs (AMD EPYC).", "r²SCAN relaxation of the glass in the DFT code, 5 runs (114 atoms): 423 to 877 s each on 16 vCPUs (AMD EPYC, Intel Xeon).", "levels of the glass in the DFT code, once with HSE06 and twice with dielectric-dependent PBE0, 5 runs (114 atoms): 280 to 1,039 s each on 16 vCPUs (AMD EPYC, Intel Xeon).", "r²SCAN relaxation of the glass in the DFT code, with no result: 3,830 s on 16 vCPUs (AMD EPYC).", "melt and quench of the insulator on the channel with PET-MAD, 10 runs (284 atoms): 1,264 to 2,350 s each on 16 vCPUs (AMD EPYC, Intel Xeon).", "r²SCAN relaxation of the stack in the DFT code, 10 runs (380 atoms): 287 to 740 s each on 16 vCPUs (AMD EPYC, Intel Xeon)."]}